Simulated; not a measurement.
{"formula": "Sb3O4Cl", "space_group": "P2/c", "property": "spin–orbit splittings at the band edges", "method": {"name": "r²SCAN with spin–orbit coupling", "program": "dft", "known_error": "In our tests on 11 semiconductors with no atom heavier than tellurium, r²SCAN's split-off energies were typically 5% under the measured ones (in Carrier and Wei, arXiv:cond-mat/0403409), while its gaps are usually too narrow, and its spin splittings have had only one test against measurement (Sakano et al., arXiv:1205.3005)."}, "notes": ["The bands, and so the gap, were made self-consistent with spin–orbit coupling, with no atom moved.", "The crystal has an inversion, which with time reversal keeps every level twofold, so no band's spins are split.", "Coordinates of k are in the reciprocal axes of the conventional cell.", "The remaining notes are on the crystal's structure and ground state.", "The gap in r²SCAN is typically 20 to 30% too narrow, by our tests."], "structure": {"cell": {"a": 9.817, "b": 5.32, "c": 5.643, "beta": 95.22}, "sites": [["Sb", "2e", 0, 0.1796, 0.25], ["Sb", "4g", 0.2931, 0.2939, 0.6995], ["O", "4g", 0.1162, 0.0847, 0.6032], ["O", "4g", 0.2099, 0.4736, 0.9544], ["Cl", "2f", 0.5, 0.2979, 0.25]], "relaxed_in": "r²SCAN", "starting_structure": "a calculated one from the Materials Project"}, "values": {"r²SCAN_gap_without_the_coupling_eV": 3.22, "r²SCAN_gap_with_the_coupling_eV": 3.18, "valence_top_at": "zone-boundary point k = (0.5, 0.5, 0)", "conduction_bottom_at": "near k = (0.17, 0, −0.17)", "valence_spin_splitting_meV": 0, "valence_spin_splitting_coefficient_α_eV_Å": 0, "conduction_spin_splitting_meV": 0, "conduction_spin_splitting_coefficient_α_eV_Å": 0}, "ground_state": {"method": "r²SCAN", "program": "dft", "energy_above_hull_meV_per_atom": 4, "magnetic_order": "none"}, "notes_on_the_results": {"notes": ["Without the coupling, neither edge is a threefold level that lies clear of the other bands, so no split-off energy is given."]}, "run_times": {"this_property": ["r²SCAN+SOC single point with band energies (16 atoms, 36 k-points, with a search for the band edges over many further k-points): 15 s on 16 vCPUs (AMD EPYC)."]}}